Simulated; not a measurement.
{"formula": "Ba2YAlS5", "space_group": "Cmc2_1", "property": "electronic permittivity and Born charges", "method": {"name": "HSE06 perturbation theory, with the ions held, on the structure from r²SCAN+rVV10", "program": "dft", "known_error": "In our tests of HSE06 on 19 crystals without moments, the electronic permittivity was typically 2% from the measured one, and at worst 35% too low."}, "notes": ["The indices and the reflectance, at normal incidence, hold well below the gap and above the vibrations, and the polarisability is by Clausius and Mossotti's relation. A single permittivity is a mean over directions, and the single index and the reflectance follow from the mean electronic permittivity. The principal indices are listed lowest first, and the birefringence is their spread.", "Tensors have x along a and y in the plane of a and b, and a Born tensor is that of the atom at its site's listed position, with a row for each direction of the field. An element's sites are numbered in the structure's order.", "The structure's stability wasn't tested in HSE06.", "The remaining notes are on the crystal's structure and ground state.", "The gap in r²SCAN+rVV10 is typically 20 to 30% too narrow, by our tests."], "caution": "Some of these results are doubtful; see the notes after them.", "values": {"electronic_permittivity": 4.72, "refractive_index": 2.17, "principal_refractive_indices": [2.141, 2.16, 2.213], "birefringence": 0.072, "reflectance_below_the_gap": 0.136, "electronic_polarisability_Å3_per_formula_unit": 30.9, "electronic_permittivity_tensor": [[4.9, 0, 0], [0, 4.66, 0], [0, 0, 4.58]], "born_charges_e": [{"site": "Ba1", "mean": 2.66, "tensor": [[2.5, 0, 0], [0, 2.52, 0.37], [0, 0.43, 2.96]]}, {"site": "Ba2", "mean": 2.73, "tensor": [[2.7, 0, 0], [0, 2.73, -0.17], [0, 0.07, 2.75]]}, {"site": "Y", "mean": 3.41, "tensor": [[4.08, 0, 0], [0, 3.37, -0.33], [0, -0.31, 2.78]]}, {"site": "Al", "mean": 2.45, "tensor": [[2.98, 0, 0], [0, 2.39, 0.26], [0, 0.32, 1.98]]}, {"site": "S1", "mean": -2.03, "tensor": [[-2.68, 0, 0], [0, -2.03, -0.01], [0, 0.04, -1.37]]}, {"site": "S2", "mean": -2.46, "tensor": [[-3.08, 0, 0], [0, -1.68, 0.12], [0, 0.09, -2.62]]}, {"site": "S3", "mean": -2.22, "tensor": [[-2.35, 0, 0], [0, -2.21, -0.09], [0, -0.18, -2.09]]}, {"site": "S4", "mean": -2.46, "tensor": [[-2.21, 0, 0], [0, -2.71, -0.09], [0, -0.09, -2.45]]}, {"site": "S5", "mean": -2.09, "tensor": [[-1.94, 0, 0], [0, -2.38, 0.05], [0, -0.01, -1.93]]}]}, "structure": {"cell": {"a": 4.031, "b": 17.928, "c": 12.94}, "sites": [["Ba", "4a", 0, 0.1174, 0], ["Ba", "4a", 0, 0.1299, 0.3568], ["Y", "4a", 0, 0.2037, 0.6562], ["Al", "4a", 0, 0.4431, 0.258], ["S", "4a", 0, 0.042, 0.6654], ["S", "4a", 0, 0.2963, 0.0182], ["S", "4a", 0, 0.3196, 0.3042], ["S", "4a", 0, 0.349, 0.6761], ["S", "4a", 0, 0.498, 0.9069]], "relaxed_in": "r²SCAN+rVV10", "starting_structure": "a calculated one from the Alexandria database"}, "ground_state": {"method": "r²SCAN+rVV10", "program": "dft", "energy_above_hull_meV_per_atom": 24, "magnetic_order": "none"}, "notes_on_the_results": {"notes": ["Those differ slightly, which adds to the error of any difference between the runs, and can by itself fail a check.", "The field's k-mesh was a little too coarse. So HSE06's response is corrected by two thirds of the change that r²SCAN shows from that mesh to a converged one, since HSE06's electronic permittivity changed by about that share in our tests. Uncorrected, the mean electronic permittivity is 4.65."]}, "run_times": {"this_property": ["HSE06 single point (18 atoms, 10 k-points): 27 s on 16 vCPUs (Intel Xeon).", "HSE06 DFPT permittivity and Born charges with their ground state (18 atoms, 10 k-points): 6.5 min on 32 vCPUs (Intel Xeon).", "r²SCAN DFPT permittivity and Born charges with their ground state (18 atoms, 10 k-points): 35 s on 16 vCPUs (AMD EPYC).", "r²SCAN DFPT permittivity and Born charges with their ground state (18 atoms, 40 k-points, further k-points of its own for the field's response): 29 s on 16 vCPUs (AMD EPYC).", "Together these used 3.9 vCPU-hours."]}}